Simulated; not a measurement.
{"formula": "Ce3Ni2B2N3", "space_group": "I4/mmm", "property": "magnetic ground state among collinear orders", "method": {"name": "r²SCAN", "program": "dft", "known_error": "On compounds of Ce, Yb and the actinides in our tests, it told rightly whether a magnet has a net moment or is an antiferromagnet in 29 of 41, and gave moments to 30 of 43 that have no magnetic order."}, "notes": ["The moments are spins alone, and a site's is that within a sphere whose radius is about 0.4 of its atom's shortest bond.", "A label such as Ce1 counts that element's sites, in the structure's order.", "The polarisation is averaged over about 0.1 eV.", "r²SCAN leaves the 4f electron of trivalent Ce at the Fermi level, which can make an insulator a metal. A partly filled 4f shell has several states in r²SCAN, and a calculation can end in one that is up to 0.1 eV per atom above the lowest.", "r²SCAN can give a metal moments that are too large, or that the real one lacks, and can choose the wrong order.", "The moment on Ce is the spin alone, without the orbital moment, which opposes the spin and is usually larger."], "caution": "Some of these results are doubtful; see the notes after them.", "structure": {"cell": {"a": 3.577, "c": 20.243}, "sites": [["Ce", "2a", 0, 0, 0], ["Ce", "4e", 0, 0, 0.3724], ["Ni", "4d", 0, 0.5, 0.25], ["B", "4e", 0, 0, 0.1923], ["N", "2b", 0, 0, 0.5], ["N", "4e", 0, 0, 0.1198]], "relaxed_in": "r²SCAN", "starting_structure": "a calculated one from the Materials Project"}, "values": {"magnetic_order": "ferromagnetic", "kind_of_order_is_decided_in_this_method": false, "net_moment_μB_per_formula_unit": 1.83, "magnetisation_T": 0.16, "site_moments_μB": {"Ce1": 0.49, "Ce2": 0.51, "Ni": 0.06, "N1": -0.04}, "spin_polarisation_at_fermi_level_percent": 10, "list_of_orders": [{"order": "parallel spins", "energy_meV_per_magnetic_atom": 0}, {"order": "spins opposed in none of the Ce1–Ce1 pairs at 3.58 Å, none of the Ce1–Ce2 pairs at 3.62 Å, none of the Ce1–Ce1 pairs at 5.06 Å, none of the Ce2–Ce2 pairs at 5.06 Å, none at 5.17 Å and all at 5.56 Å", "energy_meV_per_magnetic_atom": 4.8}, {"order": "spins opposed in half of the Ce1–Ce1 pairs at 3.58 Å, half of the Ce1–Ce2 pairs at 3.62 Å, all of the Ce1–Ce1 pairs at 5.06 Å, all of the Ce2–Ce2 pairs at 5.06 Å, none at 5.17 Å and half at 5.56 Å", "energy_meV_per_magnetic_atom": 6.3}, {"order": "spins opposed in half of the Ce1–Ce1 pairs at 3.58 Å, half of the Ce1–Ce2 pairs at 3.62 Å, all of the Ce1–Ce1 pairs at 5.06 Å, all of the Ce2–Ce2 pairs at 5.06 Å, all at 5.17 Å and half at 5.56 Å", "energy_meV_per_magnetic_atom": 7.4}]}, "ground_state": {"method": "r²SCAN", "program": "dft", "energy_above_hull_meV_per_atom": 0}, "notes_on_the_results": {"notes": ["By their coarse meshes of k-points, the list's energies can be several meV off.", "The magnetic order is undecided, since the lowest states are too close to rank with confidence. One of them has a net moment of 1.3 μB per formula unit, and the values are for another. The pairs that N bridges at over 140° are Ce–N–Ce at 5.06 Å (173 to 180°) and 5.17 Å (180°).", "No state is clearly lower than this one, of those found from 11 collinear starts. The list's distances and energies, per Ce, are from rougher runs with fewer k-points, on the structure relaxed from parallel spins. With the full k-points, and relaxed only where that promised a gain, the best other state (spins opposed in none of the Ce1–Ce1 pairs at 3.58 Å, half of Ce1–Ce2 at 3.62 Å, none of Ce1–Ce1 at 5.06 Å, none of Ce2–Ce2 at 5.06 Å, none at 5.17 Å and none at 5.56 Å) lies 0.3 meV per Ce lower. That is so slight that parallel spins are shown by convention. The list leaves out further states, from +11.4 up."]}}